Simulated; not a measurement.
{"formula": "Pr6Fe13Ag", "space_group": "I4/mcm", "property": "Bader charges", "method": {"name": "r²SCAN, with Bader's analysis of the density", "program": "our DFT code", "known_error": "In our tests on ten compounds of lanthanides with 4f in the core, our DFT code's charge on the lanthanide was 0.03 to 0.08 e higher than VASP's, and no other element's differed by more."}, "notes": ["Sites are numbered by element in the order of the structure's list, and are given only where an element's atoms differ by 0.05 e or more.", "A Bader charge is not an oxidation state: in a salt it's usually smaller, and in an alloy it also counts how the atoms share the space.", "Our own script averages the atoms' charges, and gives any maximum of the density on a bond between two like atoms of a non-metal or metalloid to those atoms.", "Electrons between the atoms, as in an electride, count as an atom's unless the density has a maximum there.", "The remaining notes are on the crystal's structure and ground state.", "Pr is calculated as trivalent, with its 4f electrons held in the core, so their moment and levels are left out. Its PAW file is pslibrary's, regenerated with an added f projector that was set by agreement with VASP.", "r²SCAN puts the magnetic metals Cr, Fe and Co too low in energy beside many of their compounds, so one that has been made can seem unstable, most of all where that element is among its competing phases.", "r²SCAN can give a metal moments that are too large, or that the real one lacks, and can choose the wrong order."], "structure": {"cell": {"a": 8.157, "c": 23.134}, "sites": [["Pr", "8f", 0, 0, 0.1105], ["Pr", "16l", 0.1601, 0.6601, 0.1886], ["Fe", "4d", 0, 0.5, 0], ["Fe", "16k", 0.0679, 0.207, 0], ["Fe", "16l", 0.1153, 0.6153, 0.4072], ["Fe", "16l", 0.1772, 0.6772, 0.0586], ["Ag", "4a", 0, 0, 0.25]], "relaxed_in": "r²SCAN", "starting_structure": "a calculated one from the Materials Project"}, "values": {"mean_charges_e": {"Pr": 0.97, "Fe": -0.32, "Ag": -1.68}, "charges_of_unlike_sites_e": {"Pr1": 1.23, "Pr2": 0.84, "Fe1": -0.16, "Fe2": -0.15, "Fe3": -0.53, "Fe4": -0.31}, "mean_basin_volumes_Å3": {"Pr": 25.8, "Fe": 15.0, "Ag": 34.5}}, "ground_state": {"method": "r²SCAN", "program": "our DFT code", "energy_above_hull_meV_per_atom": 37, "magnetic_order_without_4f_moments": "antiferromagnetic"}, "run_times": {"this_property": ["Our DFT code, r²SCAN single point with Bader charges (80 atoms, 72 k-points, spin-polarised): 84 min on 16 vCPUs (Intel Xeon)."]}}